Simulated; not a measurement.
{"material": "amorphous SiO₂/largely crystalline HfO₂ with an oxide layer of 75% Dy and 25% B", "family": "dipole layers between amorphous silica and largely crystalline hafnia", "design": {"dopant": "Dy", "codopant": "B", "share": 25}, "added_cations_1e14_per_cm2": {"B": 1.81, "Dy": 5.44}, "method": "Learned potentials made this structure. NEP89 quenched the two films, and PET-MAD relaxed them, and then, with every mass set to 25 u, melted the middle of the stack at 5000 K, held it at 3200 K for 4.5 ps, cooled it to 1400 K in 9 ps and then to 100 K, and relaxed it. r²SCAN in our DFT code at 500 eV (PAW, Γ point, dipole correction) then relaxed it for up to 12 steps, towards 0.12 eV/Å. Atoms tagged 0 stayed where the potentials put them, and those tagged 2 moved as one body. The undoped stacks' and crystalline oxides' values were calculated beforehand in our DFT code, with the same PAW files. A threshold shift is the vacuum step of a blank, which is the same stack with a layer of HfO₂, less this stack's. The learned potential is poor for open 4f shells, so it melted Y in place of Dy, and only the DFT relaxation tells the two apart. There Dy is trivalent, with its 4f electrons held in the core, so their levels are left out of the gap.", "check_against_measurements": "This method missed its check: for six elements, differences between mean shifts were 0.32 V off, where 0.25 was allowed and predicting no change gives 0.44. That supports a large change's direction, and not its size. The other quantities are unchecked. No measured shift was compared for B. Measured with Dy alone, in other stacks: about −0.25 V from a 1 nm cap, of which an unknown share reached the interface (Van Elshocht et al., Journal of Vacuum Science and Technology B 27, 209, 2009).", "limits": "There is no silicon channel, gate metal or fixed charge, and the layer was put at the interface by hand. The potentials have no explicit long-range electrostatics. PET-MAD's energies favour large dipoles more than r²SCAN's do, so it probably exaggerates differences between layers. The slab's free faces can set its gap. The melt's height is fixed by an assumed volume for each oxide, which the added thickness mostly repeats.", "note": "This is one small glass. Its step scatters from glass to glass by 0.6 to 1.2 V, depending on the layer, so only the mean of many is a prediction. A state's shares are as our DFT code divides it among the atoms, and another division would give other shares.", "caution": "Some of these results are doubtful; see the notes after them.", "zero_of_the_shifts": "The blank only adds HfO₂ to HfO₂, which should shift nothing, yet its vacuum step lies 0.26 ± 0.05 V from that of the stack with no layer, for an unknown cause. So the zero of these shifts is unsure by about that much, and those from the blank were mostly more negative than the measured ones. This layer's mean shift is negative from the blank and positive from the stack with no layer, so the calculation doesn't show which way it moves a threshold.", "threshold_shift_of_all_cells_V": {"mean": -0.259, "standard_error": 0.069, "cells": 128, "mean_from_the_stack_with_no_layer": 0.006}, "r2SCAN": {"vacuum_step_hafnia_less_silica_eV": -1.218, "slab_gap_eV": 4.305, "highest_filled_state_shares": {"Si": 0.0, "O": 0.94, "Hf": 0.03, "Dy": 0.02, "B": 0.0}, "lowest_empty_state_shares": {"Si": 0.0, "O": 0.43, "Hf": 0.54, "Dy": 0.03, "B": 0.0}, "threshold_shift_V": -0.648, "largest_force_left_eV_per_angstrom": 0.082, "dopants": {"B": {"effective_coordination_number": 2.98, "oxygen_bond_angstrom": 1.382, "share_of_its_oxygens_on_Si": 0.17, "share_of_its_oxygens_on_Hf": 0.5}, "Dy": {"effective_coordination_number": 5.11, "oxygen_bond_angstrom": 2.263, "share_of_its_oxygens_on_Si": 0.28, "share_of_its_oxygens_on_Hf": 0.68}}, "Si_O_Si_bridges": 43, "oxygens_on_one_Si": 9, "O_O_bonds": 0}, "structure_from_the_learned_potentials": {"cell_angstrom": [10.5, 10.5, 29.0], "elements": "Si O O O O Si O Si O O O O O O O O Si O O O O Si Si O Si Si Si Si O O O O O O O O O Si O O O Si Si O O O Si O Si Si Si Si O O Si O O O O O O O Si Si O O Si Si O Si O O O O O O O Hf O O O O O O Hf Hf Hf Hf Hf Hf Hf O O Hf Hf Hf Hf Hf Hf Hf Hf Hf Hf O O O O O Hf O O O Hf O O Hf O O O O O O O O O O O O O Hf O O Hf O O O O O Hf O O O O O Dy Dy O O O Dy O O O O B O Dy O B O Dy Dy O O", "tags": "00000110011001011111111110001000100000011011111001110100100101001111111022111212111212111222212111111221221221112122111222122212221122221112211211111111111111111111", "positions_angstrom": [[9.438, 1.567, 7.311], [3.667, 6.087, 7.471], [10.252, 8.343, 5.691], [7.912, 2.169, 7.464], [0.241, 3.894, 8.592], [2.149, 5.726, 11.364], [3.91, 0.74, 17.885], [0.986, 3.529, 7.219], [6.335, 0.138, 7.226], [7.105, 5.708, 11.291], [5.264, 0.002, 11.328], [3.45, 8.221, 8.994], [4.907, 9.695, 5.334], [1.399, 2.352, 10.749], [9.073, 8.654, 8.19], [1.199, 4.655, 12.502], [0.152, 5.55, 13.631], [7.091, 9.314, 12.963], [1.099, 5.759, 10.173], [4.394, 9.183, 13.584], [2.492, 7.116, 12.004], [6.263, 6.906, 10.556], [7.534, 2.153, 12.908], [9.351, 5.888, 12.652], [10.272, 5.048, 9.579], [6.342, 1.71, 7.581], [2.511, 9.424, 8.404], [1.383, 8.343, 5.894], [8.787, 1.297, 13.408], [2.467, 2.821, 7.341], [5.47, 8.047, 7.274], [5.261, 2.635, 6.765], [7.271, 1.665, 11.401], [9.355, 0.16, 6.53], [1.267, 4.969, 6.545], [10.402, 2.577, 6.455], [9.43, 6.233, 8.931], [3.481, 10.419, 5.746], [10.253, 1.352, 8.705], [1.787, 10.396, 9.518], [5.236, 6.35, 9.444], [2.72, 5.62, 6.224], [4.25, 3.831, 12.121], [9.322, 4.272, 10.667], [5.907, 1.636, 9.15], [5.47, 7.799, 11.642], [1.598, 2.904, 12.286], [7.583, 8.795, 5.945], [6.082, 9.27, 6.41], [5.806, 1.434, 10.739], [5.586, 9.266, 12.411], [8.911, 7.71, 9.482], [2.229, 6.995, 5.46], [10.308, 0.453, 11.278], [9.071, 9.065, 6.601], [2.196, 9.582, 5.175], [0.725, 1.968, 13.252], [1.453, 8.596, 7.5], [3.56, 4.339, 5.558], [7.296, 7.767, 9.693], [3.37, 10.364, 7.386], [9.517, 8.095, 10.908], [4.518, 7.212, 8.283], [3.714, 2.834, 6.244], [5.494, 1.732, 16.145], [7.975, 3.732, 12.894], [10.197, 0.748, 12.882], [8.367, 4.871, 11.825], [3.368, 4.74, 11.058], [0.68, 1.01, 10.008], [4.974, 2.721, 11.228], [3.457, 1.497, 5.315], [0.321, 9.772, 21.798], [3.825, 1.998, 22.006], [7.431, 3.411, 18.071], [10.418, 9.892, 13.737], [5.529, 0.649, 19.86], [7.324, 0.525, 23.387], [5.605, 3.347, 20.13], [7.32, 9.771, 21.8], [3.949, 3.389, 18.155], [7.295, 0.805, 18.141], [3.49, 6.582, 14.746], [5.572, 6.932, 23.818], [7.362, 4.548, 19.738], [3.823, 0.524, 23.386], [9.089, 1.966, 18.303], [7.317, 9.962, 19.662], [2.078, 7.272, 18.59], [2.072, 8.363, 22.283], [9.072, 3.116, 22.302], [9.07, 4.49, 23.772], [2.073, 1.675, 23.822], [9.209, 7.423, 18.29], [5.572, 8.362, 22.282], [0.357, 10.005, 19.676], [2.607, 7.945, 13.862], [5.574, 2.026, 18.279], [5.414, 7.491, 18.286], [3.873, 4.725, 19.631], [3.806, 10.06, 19.681], [7.321, 5.782, 23.397], [3.821, 5.782, 23.396], [5.448, 8.613, 20.088], [9.071, 6.931, 23.818], [5.57, 9.736, 23.75], [9.213, 8.554, 20.081], [2.07, 4.49, 23.771], [5.573, 3.114, 22.303], [2.056, 8.589, 20.149], [9.139, 8.198, 16.104], [2.081, 3.429, 20.12], [0.322, 5.781, 23.396], [8.91, 5.852, 19.572], [3.82, 4.522, 21.817], [0.323, 0.525, 23.386], [9.119, 0.559, 19.854], [7.33, 8.398, 18.344], [8.168, 6.192, 16.832], [0.321, 4.523, 21.816], [5.572, 4.49, 23.771], [7.322, 4.524, 21.816], [2.075, 0.623, 19.89], [0.322, 2.0, 22.007], [9.075, 9.735, 23.75], [2.071, 6.931, 23.816], [6.378, 3.884, 15.446], [3.822, 7.246, 22.001], [0.321, 7.245, 21.999], [9.072, 8.361, 22.283], [0.439, 8.685, 18.047], [9.083, 3.331, 20.176], [2.074, 3.114, 22.302], [9.073, 1.674, 23.824], [7.322, 7.245, 22.0], [7.324, 2.0, 22.008], [0.182, 3.411, 18.155], [0.332, 0.713, 17.884], [0.293, 4.732, 19.656], [5.575, 1.675, 23.825], [2.073, 9.737, 23.751], [5.471, 7.865, 16.311], [3.731, 6.188, 18.129], [3.817, 9.77, 21.798], [4.349, 9.771, 16.067], [0.184, 9.86, 16.086], [10.288, 4.611, 14.819], [5.831, 5.822, 19.392], [9.076, 2.002, 16.323], [2.078, 2.165, 18.346], [0.655, 7.05, 13.931], [3.079, 2.941, 12.875], [7.739, 6.882, 14.584], [0.422, 6.185, 18.119], [8.31, 7.118, 15.793], [2.25, 9.302, 15.463], [8.962, 8.232, 12.992], [2.081, 5.878, 20.01], [6.038, 2.555, 15.209], [5.079, 4.749, 13.091], [8.574, 4.011, 15.975], [5.559, 5.971, 14.784], [6.318, 1.992, 13.954], [3.699, 8.728, 18.098]]}, "structure_after_r2SCAN": {"cell_angstrom": [10.5, 10.5, 29.0], "elements": "Si O O O O Si O Si O O O O O O O O Si O O O O Si Si O Si Si Si Si O O O O O O O O O Si O O O Si Si O O O Si O Si Si Si Si O O Si O O O O O O O Si Si O O Si Si O Si O O O O O O O Hf O O O O O O Hf Hf Hf Hf Hf Hf Hf O O Hf Hf Hf Hf Hf Hf Hf Hf Hf Hf O O O O O Hf O O O Hf O O Hf O O O O O O O O O O O O O Hf O O Hf O O O O O Hf O O O O O Dy Dy O O O Dy O O O O B O Dy O B O Dy Dy O O", "tags": "00000110011001011111111110001000100000011011111001110100100101001111111022111212111212111222212111111221221221112122111222122212221122221112211211111111111111111111", "positions_angstrom": [[9.438, 1.567, 7.311], [3.667, 6.087, 7.471], [10.252, 8.343, 5.691], [7.912, 2.169, 7.464], [0.241, 3.894, 8.592], [2.236, 5.594, 11.272], [4.283, 0.276, 17.691], [0.986, 3.529, 7.219], [6.335, 0.138, 7.226], [7.187, 5.715, 11.272], [5.342, -0.099, 11.24], [3.45, 8.221, 8.994], [4.907, 9.695, 5.334], [1.441, 2.3, 10.718], [9.073, 8.654, 8.19], [1.294, 4.542, 12.422], [0.28, 5.414, 13.571], [7.174, 9.27, 12.893], [1.14, 5.727, 10.134], [4.5, 9.123, 13.513], [2.65, 6.964, 11.907], [6.305, 6.874, 10.524], [7.571, 2.075, 12.731], [9.478, 5.798, 12.615], [10.285, 5.05, 9.566], [6.342, 1.71, 7.581], [2.511, 9.424, 8.404], [1.383, 8.343, 5.894], [8.85, 1.349, 13.354], [2.467, 2.821, 7.341], [5.47, 8.047, 7.274], [5.261, 2.635, 6.765], [7.38, 1.559, 11.228], [9.355, 0.16, 6.53], [1.267, 4.969, 6.545], [10.402, 2.577, 6.455], [9.43, 6.233, 8.931], [3.481, 10.419, 5.746], [10.253, 1.352, 8.705], [1.785, 10.373, 9.518], [5.269, 6.333, 9.414], [2.72, 5.62, 6.224], [4.306, 3.715, 12.068], [9.351, 4.236, 10.633], [5.855, 1.622, 9.109], [5.506, 7.737, 11.613], [1.673, 2.803, 12.26], [7.583, 8.795, 5.945], [6.082, 9.27, 6.41], [5.863, 1.336, 10.675], [5.67, 9.201, 12.347], [8.931, 7.71, 9.48], [2.229, 6.995, 5.46], [10.294, 0.435, 11.243], [9.071, 9.065, 6.601], [2.196, 9.582, 5.175], [0.826, 1.843, 13.223], [1.453, 8.596, 7.5], [3.56, 4.339, 5.558], [7.32, 7.779, 9.693], [3.37, 10.364, 7.386], [9.572, 8.064, 10.895], [4.518, 7.212, 8.283], [3.714, 2.834, 6.244], [5.784, 1.253, 15.921], [7.956, 3.67, 12.802], [10.226, 0.69, 12.851], [8.424, 4.843, 11.8], [3.418, 4.566, 10.962], [0.681, 0.989, 9.992], [5.058, 2.596, 11.234], [3.457, 1.497, 5.315], [0.718, 9.235, 21.52], [4.223, 1.461, 21.728], [7.831, 2.937, 17.792], [10.396, 9.794, 13.644], [5.916, 0.14, 19.62], [7.721, -0.011, 23.109], [6.008, 2.829, 19.845], [7.717, 9.235, 21.522], [4.34, 2.915, 17.88], [7.684, 0.334, 17.896], [3.736, 6.505, 14.715], [5.969, 6.396, 23.54], [7.748, 4.065, 19.472], [4.221, -0.012, 23.107], [9.484, 1.487, 18.109], [7.7, 9.478, 19.414], [2.461, 6.782, 18.267], [2.47, 7.826, 22.004], [9.47, 2.58, 22.024], [9.468, 3.954, 23.493], [2.471, 1.139, 23.544], [9.58, 6.921, 18.009], [5.97, 7.826, 22.004], [0.739, 9.476, 19.42], [2.785, 7.77, 13.762], [5.96, 1.535, 18.067], [5.794, 7.041, 18.062], [4.274, 4.239, 19.339], [4.167, 9.564, 19.441], [7.719, 5.246, 23.119], [4.219, 5.246, 23.118], [5.814, 8.11, 19.833], [9.469, 6.395, 23.539], [5.968, 9.2, 23.471], [9.628, 8.016, 19.814], [2.468, 3.954, 23.493], [5.971, 2.578, 22.025], [2.428, 8.061, 19.863], [9.349, 7.795, 15.846], [2.479, 2.923, 19.85], [0.719, 5.245, 23.117], [9.296, 5.336, 19.276], [4.218, 3.986, 21.539], [0.72, -0.011, 23.107], [9.493, 0.042, 19.625], [7.716, 7.907, 18.141], [8.397, 5.748, 16.55], [0.719, 3.987, 21.538], [5.969, 3.954, 23.493], [7.72, 3.988, 21.538], [2.45, 0.119, 19.649], [0.72, 1.464, 21.729], [9.472, 9.198, 23.472], [2.468, 6.395, 23.538], [6.526, 3.49, 15.34], [4.22, 6.709, 21.722], [0.719, 6.709, 21.721], [9.47, 7.825, 22.004], [0.777, 8.201, 17.749], [9.461, 2.816, 19.9], [2.472, 2.578, 22.024], [9.471, 1.138, 23.546], [7.719, 6.709, 21.721], [7.722, 1.464, 21.73], [0.58, 2.926, 17.904], [0.696, 0.252, 17.718], [0.696, 4.24, 19.377], [5.973, 1.138, 23.546], [2.471, 9.201, 23.472], [5.847, 7.557, 16.135], [4.147, 5.707, 17.81], [4.215, 9.234, 21.519], [4.624, 9.408, 15.876], [0.351, 9.549, 15.896], [10.43, 4.393, 14.694], [6.21, 5.328, 19.14], [9.509, 1.482, 16.109], [2.464, 1.665, 18.093], [0.864, 6.869, 13.903], [3.15, 2.837, 12.856], [7.791, 6.635, 14.396], [0.799, 5.694, 17.844], [8.47, 6.747, 15.57], [2.423, 9.122, 15.305], [8.981, 8.12, 12.974], [2.496, 5.374, 19.68], [6.163, 2.191, 15.019], [5.147, 4.648, 13.004], [8.784, 3.458, 15.716], [5.746, 5.638, 14.793], [6.307, 1.789, 13.686], [4.043, 8.257, 17.848]]}, "notes_on_the_results": {"known_limit": "Where our DFT code holds a lanthanide's 4f shell in the core, it uses pslibrary's PAW files with an added f projector. That projector was set by agreement with VASP, so a repeat in VASP isn't wholly independent. "}, "run_times": ["melt and quench of 2 cells with the learned potential PET-MAD, 64 runs (164 atoms): 3,274 to 5,510 s each on 4 vCPUs (AMD EPYC).", "r²SCAN relaxation in our DFT code, 128 runs (164 atoms): 138 to 979 s each on 16 vCPUs (AMD EPYC, Intel Xeon).", "HSE06 single point in our DFT code, 4 runs (164 atoms): 504 to 807 s each on 16 vCPUs (AMD EPYC)."]}